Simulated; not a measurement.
{"material": "amorphous SiO₂/largely crystalline HfO₂ with an oxide layer of 75% Ta and 25% P", "family": "dipole layers between amorphous silica and largely crystalline hafnia", "design": {"dopant": "Ta", "codopant": "P", "share": 25}, "added_cations_1e14_per_cm2": {"P": 1.81, "Ta": 5.44}, "method": "Learned potentials made this structure. NEP89 quenched the two films, and PET-MAD relaxed them, and then, with every mass set to 25 u, melted the middle of the stack at 5000 K, held it at 3200 K for 4.5 ps, cooled it to 1400 K in 9 ps and then to 100 K, and relaxed it. r²SCAN at 500 eV (PAW, Γ point, dipole correction) then relaxed it for up to 12 steps, towards 0.12 eV/Å. Atoms tagged 0 stayed where the potentials put them, and those tagged 2 moved as one body. The undoped stacks' and crystalline oxides' values were calculated beforehand in the DFT code, with the same PAW files. A threshold shift is the vacuum step of a blank, which is the same stack with a layer of HfO₂, less this stack's. In trials with P alone, no chain of bonds joined the silica to the hafnia in 3 of 16 cells. The shift of such a cell is that of two separate faces with the oxide between them, and not of a bonded gate stack.", "check_against_measurements": "This method missed its check: for six elements, differences between mean shifts were 0.32 V off, where 0.25 was allowed and predicting no change gives 0.44. That supports a large change's direction, and not its size. The other quantities are unchecked.", "limits": "There is no silicon channel, gate metal or fixed charge, and the layer was put at the interface by hand. The potentials have no explicit long-range electrostatics. PET-MAD's energies favour large dipoles more than r²SCAN's do, so it probably exaggerates differences between layers. The slab's free faces can set its gap. The melt's height is fixed by an assumed volume for each oxide, which the added thickness mostly repeats.", "note": "This is one small glass. Its step scatters from glass to glass by 0.6 to 1.2 V, depending on the layer, so only the mean of many is a prediction. A state's shares are as the DFT code divides it among the atoms, and another division would give other shares.", "zero_of_the_shifts": "The blank only adds HfO₂ to HfO₂, which should shift nothing, yet its vacuum step lies 0.26 ± 0.05 V from that of the stack with no layer, for an unknown cause. So the zero of these shifts is unsure by about that much, and those from the blank were mostly more negative than the measured ones. This layer's mean shift is negative from the blank and positive from the stack with no layer, so the calculation doesn't show which way it moves a threshold.", "threshold_shift_of_all_cells_V": {"mean": -0.209, "standard_error": 0.077, "cells": 125, "mean_from_the_stack_with_no_layer": 0.042}, "left_out_of_the_mean_because": "the gap was under 0.2 eV", "r2SCAN": {"vacuum_step_hafnia_less_silica_eV": -3.588, "slab_gap_eV": 0.039, "highest_filled_state_shares": {"Si": 0.05, "O": 0.93, "Hf": 0.01, "Ta": 0.01, "P": 0.0}, "lowest_empty_state_shares": {"Si": 0.0, "O": 0.43, "Hf": 0.23, "Ta": 0.34, "P": 0.0}, "threshold_shift_V": 2.216, "largest_force_left_eV_per_angstrom": 0.107, "dopants": {"P": {"effective_coordination_number": 3.98, "oxygen_bond_angstrom": 1.532, "share_of_its_oxygens_on_Si": 0.38, "share_of_its_oxygens_on_Hf": 0.5}, "Ta": {"effective_coordination_number": 5.07, "oxygen_bond_angstrom": 1.942, "share_of_its_oxygens_on_Si": 0.31, "share_of_its_oxygens_on_Hf": 0.5}}, "Si_O_Si_bridges": 40, "oxygens_on_one_Si": 16, "O_O_bonds": 0}, "structure_from_the_learned_potentials": {"cell_angstrom": [10.5, 10.5, 30.0], "elements": "Si Si Si O Si O Si O O O O Si Si Si Si O O Si O Si Si O O Si O Si O O Si O O Si O Si O Si Si O Si Si Si O O O O O O O O Si O O O O Si O O O O O O O O O O O O O O O O O O Hf Hf O O O O O O O O O Hf O O O O O O O O Hf O O O Hf O Hf O O Hf O Hf Hf Hf O O O Hf O O Hf Hf O O Hf O O Hf Hf O O O Hf Hf O O Hf Hf O Hf O O O O Hf Hf O O Hf O O O O O Ta O Ta O O O P P Ta Ta O O Ta O O O O O O Ta O O O O O", "tags": "1011110001110111010111011010011010000100011100000101010010010000010101112111121121112221222121112212112211222222221122221121211112112121121212211111111111111111111111111111", "positions_angstrom": [[3.102, 6.602, 11.522], [4.583, 10.281, 6.225], [5.772, 7.77, 11.158], [0.714, 1.285, 10.571], [6.32, 10.211, 12.734], [8.338, 3.852, 10.182], [7.96, 3.932, 8.611], [3.571, 0.845, 5.467], [2.392, 4.998, 7.729], [6.338, 9.024, 17.051], [5.844, 7.072, 9.71], [8.417, 6.886, 12.067], [2.43, 1.911, 5.984], [2.236, 1.387, 11.061], [3.143, 3.696, 12.425], [3.106, 0.579, 9.99], [4.439, 0.126, 7.828], [0.74, 4.899, 15.614], [9.932, 1.533, 7.484], [8.189, 3.901, 11.76], [10.204, 0.03, 10.546], [4.287, 7.665, 11.765], [4.771, 2.489, 9.006], [1.789, 7.444, 14.041], [9.652, 3.696, 18.964], [3.667, 1.329, 8.63], [3.017, 6.398, 9.927], [2.744, 3.464, 5.556], [8.448, 7.494, 6.782], [0.708, 8.626, 14.289], [2.259, 0.902, 12.644], [3.612, 7.319, 6.512], [3.569, 5.197, 12.184], [7.721, 10.218, 6.044], [0.664, 5.128, 5.864], [2.115, 6.365, 8.561], [6.062, 6.389, 8.251], [6.6, 2.438, 14.3], [2.249, 4.91, 6.104], [8.604, 1.15, 8.337], [9.87, 1.815, 5.88], [1.587, 6.091, 14.975], [0.234, 9.211, 9.752], [9.051, 7.384, 10.664], [9.361, 3.34, 5.542], [0.924, 1.578, 5.415], [7.606, 2.42, 8.152], [9.434, 7.773, 8.06], [8.337, 8.736, 5.742], [10.113, 7.728, 9.484], [4.711, 6.505, 7.391], [2.755, 2.929, 11.072], [7.852, 10.403, 7.656], [4.433, 2.982, 13.193], [9.651, 4.77, 6.286], [9.295, 4.494, 7.859], [0.675, 6.534, 9.296], [6.132, 10.405, 5.698], [3.072, 6.178, 5.456], [8.732, 5.326, 12.274], [4.128, 8.732, 5.926], [7.008, 7.414, 7.476], [8.808, 6.131, 5.952], [6.715, 4.896, 8.24], [2.352, 7.602, 7.522], [1.244, 3.257, 15.791], [8.712, 0.802, 5.3], [1.823, 7.075, 12.43], [2.51, 1.845, 7.611], [8.891, 0.688, 9.86], [6.805, 6.946, 12.083], [8.876, 2.868, 12.775], [8.585, 1.645, 24.626], [3.203, 6.857, 20.539], [8.413, 10.394, 20.54], [7.348, 7.416, 18.77], [10.357, 0.988, 14.312], [8.555, 3.396, 22.672], [4.732, 6.9, 19.135], [7.038, 0.098, 19.038], [0.9, 8.631, 24.7], [4.473, 8.626, 20.998], [9.794, 5.08, 21.01], [1.62, 3.428, 19.122], [4.709, 5.134, 23.156], [8.588, 8.638, 24.636], [8.552, 10.385, 22.68], [7.023, 1.642, 21.065], [5.829, 3.387, 22.86], [3.339, 1.638, 24.638], [8.558, 6.896, 22.67], [4.045, 1.653, 20.955], [0.585, 6.89, 22.87], [3.14, 3.518, 20.517], [9.242, 9.404, 18.656], [1.909, 5.173, 20.892], [3.34, 8.629, 24.626], [7.299, 6.887, 24.252], [9.581, 1.592, 20.916], [9.965, 5.142, 23.157], [5.349, 9.791, 13.953], [7.218, 4.915, 14.985], [7.293, 3.391, 24.252], [3.306, 6.867, 22.678], [8.347, 6.995, 20.535], [3.19, 10.182, 20.595], [9.965, 8.637, 23.169], [3.299, 10.39, 22.681], [3.3, 3.378, 22.672], [3.338, 5.125, 24.632], [9.966, 1.639, 23.164], [0.898, 1.64, 24.694], [0.896, 5.139, 24.69], [7.296, 10.389, 24.26], [5.817, 8.725, 19.29], [1.797, 6.715, 19.012], [0.577, 3.389, 22.874], [2.05, 10.385, 24.27], [6.15, 8.635, 24.684], [0.578, 10.386, 22.886], [8.385, 3.3, 20.553], [5.802, 5.02, 19.156], [6.144, 5.138, 24.681], [3.221, 7.982, 14.518], [8.586, 5.146, 24.623], [4.784, 8.648, 15.418], [5.776, 1.639, 19.554], [7.795, 10.258, 13.356], [7.143, 8.704, 20.86], [2.048, 6.881, 24.263], [0.558, 8.437, 19.287], [1.968, 8.508, 20.813], [4.708, 1.639, 23.162], [8.887, 9.446, 15.737], [6.146, 1.644, 24.685], [0.86, 8.696, 17.202], [9.761, 8.695, 21.0], [4.716, 8.633, 23.159], [8.475, 3.361, 14.691], [5.824, 10.388, 22.876], [9.848, 6.745, 19.149], [2.049, 3.385, 24.261], [5.831, 6.883, 22.861], [4.454, 5.09, 20.952], [10.034, 10.019, 12.058], [4.506, 3.389, 19.043], [6.987, 3.209, 19.046], [9.527, 9.525, 13.806], [5.764, 6.888, 15.364], [1.54, 1.682, 14.227], [0.705, 1.15, 17.423], [8.948, 7.781, 13.293], [6.189, 9.335, 11.37], [6.839, 5.992, 15.975], [5.902, 2.58, 12.971], [0.57, 5.165, 19.453], [8.152, 8.616, 17.209], [9.077, 2.634, 16.468], [5.904, 1.239, 12.213], [1.975, 10.123, 17.105], [3.648, 9.311, 16.954], [9.874, 4.743, 14.822], [0.515, 4.97, 17.266], [2.458, 0.686, 15.497], [7.248, 5.257, 20.539], [8.092, 6.862, 16.315], [0.123, 2.876, 17.454], [6.539, 3.675, 12.072], [6.287, 5.322, 17.236], [1.873, 10.24, 19.053], [4.577, 10.423, 19.181], [1.929, 3.443, 13.458]]}, "structure_after_r2SCAN": {"cell_angstrom": [10.5, 10.5, 30.0], "elements": "Si Si Si O Si O Si O O O O Si Si Si Si O O Si O Si Si O O Si O Si O O Si O O Si O Si O Si Si O Si Si Si O O O O O O O O Si O O O O Si O O O O O O O O O O O O O O O O O O Hf Hf O O O O O O O O O Hf O O O O O O O O Hf O O O Hf O Hf O O Hf O Hf Hf Hf O O O Hf O O Hf Hf O O Hf O O Hf Hf O O O Hf Hf O O Hf Hf O Hf O O O O Hf Hf O O Hf O O O O O Ta O Ta O O O P P Ta Ta O O Ta O O O O O O Ta O O O O O", "tags": "1011110001110111010111011010011010000100011100000101010010010000010101112111121121112221222121112212112211222222221122221121211112112121121212211111111111111111111111111111", "positions_angstrom": [[3.176, 6.596, 11.502], [4.583, 10.281, 6.225], [5.843, 7.757, 11.161], [0.703, 1.326, 10.56], [6.415, 10.204, 12.696], [8.387, 3.868, 10.171], [7.96, 3.932, 8.611], [3.571, 0.845, 5.467], [2.392, 4.998, 7.729], [6.456, 8.914, 16.994], [5.899, 7.038, 9.734], [8.491, 6.885, 12.067], [2.43, 1.911, 5.984], [2.239, 1.399, 11.01], [3.209, 3.687, 12.382], [3.071, 0.543, 9.971], [4.439, 0.126, 7.828], [0.827, 4.838, 15.58], [9.932, 1.533, 7.484], [8.254, 3.907, 11.738], [10.236, 0.044, 10.499], [4.358, 7.657, 11.774], [4.771, 2.489, 9.006], [1.874, 7.43, 14.029], [9.793, 3.561, 18.94], [3.667, 1.329, 8.63], [3.041, 6.415, 9.918], [2.744, 3.464, 5.556], [8.448, 7.494, 6.782], [0.845, 8.668, 14.275], [2.281, 0.893, 12.596], [3.612, 7.319, 6.512], [3.647, 5.187, 12.161], [7.721, 10.218, 6.044], [0.664, 5.128, 5.864], [2.115, 6.365, 8.561], [6.062, 6.389, 8.251], [6.65, 2.401, 14.281], [2.249, 4.91, 6.104], [8.604, 1.15, 8.337], [9.87, 1.815, 5.88], [1.599, 6.089, 14.967], [0.266, 9.224, 9.718], [9.089, 7.412, 10.668], [9.361, 3.34, 5.542], [0.924, 1.578, 5.415], [7.606, 2.42, 8.152], [9.434, 7.773, 8.06], [8.337, 8.736, 5.742], [10.136, 7.741, 9.466], [4.711, 6.505, 7.391], [2.738, 2.942, 11.052], [7.852, 10.403, 7.656], [4.497, 2.942, 13.136], [9.651, 4.77, 6.286], [9.295, 4.494, 7.859], [0.688, 6.536, 9.317], [6.132, 10.405, 5.698], [3.072, 6.178, 5.456], [8.8, 5.322, 12.278], [4.128, 8.732, 5.926], [7.008, 7.414, 7.476], [8.808, 6.131, 5.952], [6.715, 4.896, 8.24], [2.352, 7.602, 7.522], [1.389, 3.211, 15.798], [8.712, 0.802, 5.3], [1.903, 7.06, 12.432], [2.51, 1.845, 7.611], [8.893, 0.67, 9.862], [6.88, 6.975, 12.128], [8.942, 2.832, 12.715], [8.673, 1.534, 24.561], [3.315, 6.748, 20.465], [8.538, 10.283, 20.459], [7.486, 7.337, 18.719], [10.408, 1.027, 14.292], [8.643, 3.284, 22.607], [4.858, 6.791, 19.078], [7.178, -0.006, 18.954], [0.988, 8.52, 24.635], [4.582, 8.515, 20.936], [9.903, 4.976, 20.956], [1.778, 3.352, 19.04], [4.797, 5.022, 23.091], [8.676, 8.526, 24.571], [8.64, 10.273, 22.615], [7.144, 1.532, 20.984], [5.917, 3.275, 22.795], [3.427, 1.526, 24.573], [8.646, 6.784, 22.606], [4.201, 1.548, 20.898], [0.673, 6.778, 22.806], [3.259, 3.405, 20.433], [9.386, 9.321, 18.626], [2.031, 5.066, 20.836], [3.428, 8.517, 24.561], [7.387, 6.775, 24.188], [9.707, 1.481, 20.877], [10.053, 5.03, 23.092], [5.455, 9.765, 13.929], [7.382, 4.821, 14.96], [7.381, 3.279, 24.187], [3.394, 6.755, 22.613], [8.476, 6.903, 20.46], [3.305, 10.08, 20.517], [10.053, 8.525, 23.104], [3.387, 10.279, 22.616], [3.388, 3.266, 22.608], [3.426, 5.013, 24.567], [10.054, 1.527, 23.1], [0.986, 1.528, 24.63], [0.984, 5.028, 24.625], [7.384, 10.277, 24.195], [5.937, 8.612, 19.223], [1.935, 6.612, 18.941], [0.665, 3.277, 22.809], [2.138, 10.273, 24.205], [6.238, 8.523, 24.619], [0.666, 10.275, 22.821], [8.504, 3.207, 20.482], [5.931, 4.911, 19.081], [6.232, 5.026, 24.617], [3.329, 7.889, 14.534], [8.674, 5.034, 24.558], [4.918, 8.574, 15.357], [5.91, 1.532, 19.471], [7.89, 10.25, 13.331], [7.256, 8.614, 20.806], [2.136, 6.769, 24.198], [0.699, 8.333, 19.206], [2.087, 8.401, 20.756], [4.796, 1.527, 23.097], [8.982, 9.443, 15.708], [6.234, 1.532, 24.62], [0.964, 8.578, 17.134], [9.879, 8.583, 20.949], [4.804, 8.521, 23.095], [8.583, 3.203, 14.648], [5.912, 10.276, 22.811], [9.974, 6.65, 19.094], [2.137, 3.273, 24.196], [5.919, 6.772, 22.796], [4.572, 4.979, 20.89], [10.119, 10.012, 12.026], [4.64, 3.288, 18.976], [7.122, 3.11, 18.979], [9.63, 9.521, 13.755], [5.913, 6.809, 15.289], [1.627, 1.665, 14.183], [0.87, 1.07, 17.398], [9.074, 7.762, 13.296], [6.268, 9.324, 11.348], [6.99, 5.922, 15.91], [5.971, 2.563, 12.936], [0.693, 5.056, 19.384], [8.285, 8.559, 17.148], [9.17, 2.491, 16.454], [6.003, 1.226, 12.178], [2.082, 10.014, 16.995], [3.788, 9.261, 16.891], [9.985, 4.575, 14.781], [0.569, 4.904, 17.233], [2.546, 0.621, 15.424], [7.372, 5.161, 20.461], [8.234, 6.81, 16.251], [0.236, 2.778, 17.384], [6.613, 3.681, 12.084], [6.436, 5.268, 17.184], [2.026, 10.099, 18.963], [4.714, 10.31, 19.132], [2.034, 3.439, 13.472]]}, "run_times": ["melt and quench of 2 cells with the learned potential PET-MAD, 64 runs (172 atoms): 3,131 to 8,071 s each on 4 vCPUs (AMD EPYC).", "r²SCAN relaxation, 128 runs (172 atoms): 114 to 1,486 s each on 16 vCPUs (AMD EPYC, Intel Xeon).", "HSE06 single point, 4 runs (172 atoms): 612 to 1,026 s each on 16 vCPUs (AMD EPYC, Intel Xeon)."]}